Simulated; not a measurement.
{"formula": "AgCuCdSiS4", "space_group": "I-4", "property": "point defect", "of": {"defect": "V on Cu's site"}, "method": {"name": "HSE06 supercell at one k-point, with the atoms held where r²SCAN left them after a search in PBEsol, and corrected for its size", "program": "VASP 6.6.1, with our DFT code for the band gap and the permittivities, and pydefect 0.10.1 for the correction", "known_error": "Twelve levels of V to Ni in five semiconductors, none an oxide or halide, lay 0.2 eV too near the valence band on average and up to 0.75."}, "notes": ["Charges from +4 to −4 were calculated, in a supercell of 48 atoms whose images lie 10.3 Å apart. There, at one mean-value k-point, away from Γ, VASP relaxed 56 defect structures with PBEsol, and then, with r²SCAN, the best at each charge that the defect held. A relaxation stops, often at its first step in the second functional, once it is predicted to gain under 4 meV more in the first or 8 meV in the second, and that gain is counted. One that runs out of steps may have up to 50 meV left. The size correction (after Kumagai and Oba) uses a static permittivity of 8.5 to 9.9 by axis.", "VASP then ran HSE06 on five of the defect's structures and on the perfect cell, with the atoms held. Those are the states that were stable in r²SCAN or might become so, with any other spin that lay lowest in PBEsol but that neither of the two could hold, and the hybrid hasn't tested any other charge. The valence-band top is the perfect cell's highest level, moved by r²SCAN's step from its k-point to the true top, and the gap of 2.1 eV is HSE06's by our DFT code.", "Where V has a partly filled d or f shell, its levels are less sure, since its structures and spins come from semilocal functionals, and a hybrid too can misplace such a shell.", "Only the nearest neighbours are listed, so longer bonds may be left out.", "The remaining notes are on the crystal's structure and ground state.", "r²SCAN puts Cu's and Ag's filled d levels too high, so such a compound's gap is typically 0.6 to 1.1 eV too narrow, and can close."], "structure": {"cell": {"a": 5.555, "c": 10.663}, "sites": [["Ag", "2a", 0, 0, 0], ["Cu", "2b", 0, 0, 0.5], ["Cd", "2c", 0, 0.5, 0.25], ["Si", "2d", 0, 0.5, 0.75], ["S", "8g", 0.1992, 0.2644, 0.6291]], "relaxed_in": "r²SCAN", "starting_structure": "a calculated one from the Open Quantum Materials Database"}, "values": {"host_band_gap_eV": 2.12, "stable_charges": [2, 1, 0], "transition_levels": [{"charges": "+2/+1", "above_valence_band_eV": 0.32, "below_conduction_band_eV": 1.79}, {"charges": "+1/0", "above_valence_band_eV": 2.11, "below_conduction_band_eV": 0.0}]}, "ground_state": {"method": "r²SCAN", "program": "our DFT code", "energy_above_hull_meV_per_atom": 11, "magnetic_order": "none"}, "notes_on_the_results": {"notes": ["As the Fermi level rises through the gap, the defect's charge goes from +2 to +1, then 0. (+2/+1) lies 0.32 eV above the valence-band top and 1.79 eV below the conduction-band bottom. (+1/0) lies 2.11 eV above the valence-band top and 0.00 eV below the conduction-band bottom. No negative state was found to be stable in the gap.", "Counting from the valence-band top, the study from r²SCAN's energies, in the same gap, has (+2/+1) at 0.65 eV; (+1/0) at 2.09 eV.", "At a charge of +2, with two unpaired electrons and 91% of the atoms' spin on one V, it has 4 S at 2.33 Å, where Cu had 4 S at 2.30 Å. At a charge of +1, with three unpaired electrons and 94% of the atoms' spin on one V, it has 4 S at 2.39 to 2.43 Å, where Cu had 4 S at 2.30 Å. At a charge of 0, with four unpaired electrons and 91% of the atoms' spin on one V, it has 4 S at 2.41 Å, where Cu had 4 S at 2.30 Å.", "In HSE06 some of the charge is in a band at a charge of +4, so that state is left out."]}, "run_times": {"this_property": ["Our DFT code, r²SCAN single point (8 atoms, 4×4×4 k-mesh): 8 s on 4 vCPUs (AMD EPYC).", "Our DFT code, HSE06 single point with band energies (8 atoms, 5×5×5 k-mesh, bands at 1 k-point): 57 s on 16 vCPUs (AMD EPYC).", "Our DFT code, r²SCAN single point with band energies (8 atoms, 128 k-points, bands at 4 k-points): 10 s on 4 vCPUs (AMD EPYC).", "Our DFT code, r²SCAN DFPT Γ-point phonons, permittivity and Born charges with their ground state (8 atoms, 128 k-points, further k-points of its own for the field's response): 43 s on 16 vCPUs (AMD EPYC).", "pydefect, finite-size charge corrections, 64 runs: 2 to 3 s each on 4 vCPUs (AMD EPYC), summing to 2.8 min.", "Its runs, timed or not, include those on the perfect crystal, and the semilocal search for the defect's structures."]}}